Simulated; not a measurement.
{"formula": "Rh2PtZn4", "space_group": "I4/mmm", "property": "optical response and colour of a metal", "method": {"name": "r²SCAN", "program": "dft", "known_error": "In our tests on 21 metals, its reflectance near 633 nm missed the measured one by 4 percentage points in the median, but by 19 to 28 in copper, TiN and AuAl₂, and in an earlier test by 38 in VN."}, "notes": ["The spectrum is that of independent particles, without local fields or spin–orbit coupling. The free electrons' damping isn't calculated, but taken as 0.1 eV. The transitions between bands are smeared by 0.1 eV, and their lifetimes, which would smooth peaks and dips, are left out.", "A reflectance is a flat surface's at normal incidence, and the colour is that of its mirror reflection in daylight. They and ε are means over polarisations. The film is free-standing and has that mean ε, and the sunlight is AM1.5G. The sphere is far smaller than the wavelength, and a value for a range is a mean over photon energy.", "The lowest plasmon is taken as the first energy at which ε₁ rises through zero with an ε₂ under 2, or under 5 if that zero is sharp. The strongest peak of energy loss can lie far higher. Over 8 eV ε₁ often grazes zero, so the plasmon can be many eV wide, and another zero could have counted. Its energy hasn't been tested against measurement."], "structure": {"cell": {"a": 5.887, "c": 6.029}, "sites": [["Rh", "4c", 0, 0.5, 0], ["Pt", "2a", 0, 0, 0], ["Zn", "8f", 0.25, 0.25, 0.25]], "relaxed_in": "r²SCAN", "starting_structure": "a calculated one from the Alexandria database"}, "values": {"unscreened_plasma_energy_of_free_electrons_eV": 4.23, "least_unscreened_plasma_energy_over_polarisations_eV": 3.75, "polarisation_of_plasmon_and_onset": "across c", "lowest_plasmon_eV": 12.59, "interband_onset_eV": null, "reflectance_percent": {"450 nm": 58, "550 nm": 64, "633 nm": 60, "650 nm": 59}, "permittivity_at_633_nm": {"ε1": -0.07, "ε2": 29}, "interband_ε2": {"0.5 eV": 39, "0.75 eV": 17, "1 eV": 26, "1.25 eV": 29, "1.5 eV": 27, "2 eV": 29, "3 eV": 10, "5 eV": 5.5}, "plasmonic_quality_−ε1/ε2_at_633_nm": 0.0, "colour_CIELAB": {"L*": 83, "a*": -2, "b*": 4, "C*": 4}, "sunlight_absorbed_by_an_opaque_piece_percent": 41, "daylight_through_a_10_nm_film_percent": 19, "width_of_hyperbolic_range_eV": 0.0, "absorption_of_a_small_sphere_in_water_um2_per_um3": {"400 to 700 nm": 16, "700 to 1350 nm": 4.4}, "mean_interband_ε2_from_800_to_2500_nm": 26}, "ground_state": {"method": "r²SCAN", "program": "dft", "energy_above_hull_meV_per_atom": 20, "magnetic_order": "none"}, "notes_on_the_results": {"notes": ["The free electrons' plasma energy is 4.23 eV (4.4 across c and 3.8 along c). The plasmon is given for light polarised across c, where the crystal conducts best. That polarisation's ε₁ first rises through zero at 0.82 eV, but with an ε₂ of 20 that is too damped to count as a plasmon. The lowest zero that is sharp, or has little loss, is the plasmon at 12.59 eV.", "Up to 8 eV, the mean ε₂ of the transitions between bands has local peaks of 40 at 0.5 eV and 29 at 1.2 eV. For light polarised across c, the ε₂ of the transitions between bands is already over 1 at 0.3 eV, the lowest energy that is looked at, so no onset is given. A clear window, in which it stays under 1 just above the plasmon, is looked for only where the plasmon lies under 5 eV.", "At 633 nm, by axis, ε is −1.3 + 28i across c and 2.5 + 32i along c.", "Between 0.5 and 5 eV, a small sphere of it in water absorbs with its most prominent peak at 4.44 eV, where its cross-section for each volume is 66 μm² per μm³ and ε is −1.3 + 4.7i for the polarisation that absorbs most. The sphere's plasmon needs ε₁ near −3.5 and a small ε₂.", "From 3.92 eV to 4.68 eV, ε₁ is negative for one polarisation and positive for another, and that is the widest of several such stretches. But to count as hyperbolic it has to be larger in size than ε₂ in both, and no such range is 0.05 eV wide. Within that stretch it comes nearest at 4.58 eV, where ε is 0.59 + 5.9i across c and −0.48 + 4.5i along c."]}, "run_times": {"this_property": ["r²SCAN single point with independent-particle optics (7 atoms, 576 k-points, 288-point k-mesh for the optics, 99 bands, k·p interpolation between the k-points): 71 s on 4 vCPUs (AMD EPYC)."]}}